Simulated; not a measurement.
{"formula": "Ba5SnBi2", "space_group": "Pnma", "property": "band gap under pressure", "method": {"name": "r²SCAN+rVV10, from cells of slightly less and more volume with the shape and atoms relaxed, at 0 K", "program": "dft", "known_error": "In our tests of r²SCAN on nine mostly stiff crystals without moments, the gap's dE/d ln V was on average 1.0 eV from the measured one and its dE/dP 7 meV per GPa, though a soft crystal's error per GPa can be many times that."}, "notes": ["The slopes leave out spin–orbit coupling, which can change them.", "The remaining notes are on the crystal's structure and ground state.", "Without spin–orbit coupling, the gap in r²SCAN+rVV10 of a compound of Pb, Bi or Po can be far wider than the real one, as it is in PbTe and Bi₂Te₃.", "With spin–orbit coupling a gap in r²SCAN+rVV10 is usually too narrow, so it needn't be nearer the real one than the gap without."], "caution": "Some of these results are doubtful; see the notes after them.", "values": {"gap_slope_with_pressure_meV_per_GPa": -12.5, "gap_slope_with_log_volume_eV": 0.27, "least_direct_gap_slope_with_log_volume_eV": 0.08, "hydrostatic_bulk_modulus_GPa": 21.6}, "structure": {"cell": {"a": 14.362, "b": 10.74, "c": 9.093}, "sites": [["Ba", "4c", 0.0015, 0.25, 0.0479], ["Ba", "4c", 0.2215, 0.25, 0.3196], ["Ba", "4c", 0.2969, 0.25, 0.8409], ["Ba", "8d", 0.0805, 0.0284, 0.6837], ["Sn", "4c", 0.4883, 0.25, 0.0598], ["Bi", "8d", 0.1688, 0.506, 0.0588]], "relaxed_in": "r²SCAN+rVV10", "starting_structure": "a guess, made by putting other elements into another crystal's structure, and relaxing or resizing it with learned potentials"}, "ground_state": {"method": "r²SCAN+rVV10", "program": "dft", "energy_above_hull_meV_per_atom": 9, "band_gap_eV": 0.66, "band_gap_with_spin_orbit_eV": 0.44, "magnetic_order": "none"}, "notes_on_the_results": {"notes": ["With 2% less and more volume (steps of 0.02 in ln V), and the shape and atoms relaxed, the pressure changes by +0.46 and −0.41 GPa, which is a bulk modulus of 21.6 GPa. Each 1% of volume changes a by 0.53%, b by 0.12% and c by 0.35%.", "The r²SCAN+rVV10 gap changes by −8 meV when squeezed and by +3 meV when stretched, so dE/d ln V is 0.27 eV and dE/dP is −12.5 meV per GPa. The two sides differ, so that slope is rough.", "The least direct gap changes by −3 meV when squeezed and by 0 meV when stretched, so its dE/d ln V is 0.08 eV and its dE/dP is −3.5 meV per GPa. The two sides differ, so that slope is rough.", "A slope of under 1 eV in the volume is within the method's error, so even its sign is unsure.", "The remaining notes are on the crystal's structure and ground state.", "The ground state's band edges weren't searched for again with spin–orbit coupling, so its gap with that may be too wide."]}, "run_times": {"this_property": ["r²SCAN+rVV10 relaxation in a fixed cell, 8 runs (32 atoms, 36 k-points): from 30 s (1 step) to 2.4 min (4 steps) on 16 vCPUs (Intel Xeon), summing to 10 min.", "r²SCAN+rVV10 single point with band energies, 3 runs (32 atoms, 24 k-points, bands at 35 k-points): 40 to 81 s each on 16 vCPUs (Intel Xeon), summing to 3.2 min.", "Together these used 3.6 vCPU-hours."]}}